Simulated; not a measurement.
{"formula": "C14H18", "space_group": "P2_1/c", "property": "effective masses", "method": {"name": "r²SCAN+rVV10 without spin–orbit coupling or phonons, as the bare bands' conductivity masses, averaged over each edge's carriers at 300 K", "program": "The DFT code and BoltzTraP2 26.3.1"}, "notes": ["A carrier's mass is the harmonic mean over directions.", "The distance to the next band is the least at one k-point, among the states within 0.1 eV of the edge.", "Coordinates of k are in the reciprocal axes of the conventional cell.", "The remaining notes are on the crystal's structure and ground state.", "In a crystal of molecules, the gap in r²SCAN+rVV10 was typically 35 to 45% narrower than by G₀W₀ in our tests."], "caution": "Some of these results are doubtful; see the notes after them.", "values": {"electron_mass_mₑ": 1.7, "electron_masses_by_direction_mₑ": {"at 16° from a": 1.1, "along b": 2.0, "at 16° from the normal to the ab plane": 2.3}, "electron_density_of_states_mass_mₑ": 1.7, "effective_density_of_conduction_states_at_300_K_per_cm3": 5.4e+19, "conduction_bottom_at": "Γ", "distance_to_the_next_conduction_band_eV": 0.08, "hole_mass_mₑ": 6.5, "hole_masses_by_direction_mₑ": {"along b": 4.7, "at 8° from the normal to the bc plane": 5.1, "at 8° from c": 18}, "hole_density_of_states_mass_mₑ": 9.1, "effective_density_of_valence_states_at_300_K_per_cm3": 6.9e+20, "valence_top_at": "near k = (0.47, 0.32, 0.04)", "distance_to_the_next_valence_band_eV": 0.0}, "structure": {"cell": {"a": 9.001, "b": 5.25, "c": 11.755, "beta": 112.45}, "sites": [["C", "4e", 0.0536, 0.1067, 0.4935], ["C", "4e", 0.1366, 0.2463, 0.7233], ["C", "4e", 0.1458, 0.235, 0.6116], ["C", "4e", 0.2713, 0.0597, 0.274], ["C", "4e", 0.2829, 0.0828, 0.1466], ["C", "4e", 0.3147, 0.6177, 0.5678], ["C", "4e", 0.4316, 0.0978, 0.1179], ["H", "4e", 0.0207, 0.7494, 0.0719], ["H", "4e", 0.0602, 0.1534, 0.7632], ["H", "4e", 0.1359, 0.0332, 0.4527], ["H", "4e", 0.2347, 0.6294, 0.7931], ["H", "4e", 0.2395, 0.6146, 0.4704], ["H", "4e", 0.3495, 0.6942, 0.107], ["H", "4e", 0.3781, 0.1203, 0.3522], ["H", "4e", 0.4373, 0.2579, 0.5537], ["H", "4e", 0.4543, 0.5543, 0.3086]], "relaxed_in": "r²SCAN+rVV10", "starting_structure": "a measured one from the Crystallography Open Database"}, "ground_state": {"method": "r²SCAN+rVV10", "program": "dft", "energy_above_hull_meV_per_atom": 247, "magnetic_order": "none"}, "notes_on_the_results": {"notes": ["The remaining notes are on the crystal's structure and ground state.", "Its volume ends 7% smaller than in the measured structure from which it began. The calculation leaves out thermal and zero-point expansion."], "on_the_method": {"known_error": "We have no test on crystals of molecules or on bands as narrow as its holes', whose masses depend strongly on the functional, and whose real carriers often hop as small polarons."}}, "run_times": {"this_property": ["r²SCAN+rVV10 single point with band energies, 6 runs (64 atoms, 24 k-points): from 6 s (bands at 1 k-point) to 54 s (bands at 320 k-points) on 16 vCPUs (AMD EPYC), summing to 2.6 min.", "BoltzTraP2, band interpolation and Boltzmann transport (64 atoms, 7 bands, 482 irreducible k-points): 4 s on 4 vCPUs (AMD EPYC).", "Together these used 42 vCPU-minutes."]}}